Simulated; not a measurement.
{"formula": "CaMn2O4", "space_group": "P2_1/m", "property": "magnetic ground state among collinear orders", "method": {"name": "r²SCAN+U (U = 1.7 eV on Mn)", "program": "dft", "known_error": "On oxides and halides with a U in our tests, it told rightly whether a magnet has a net moment or is an antiferromagnet in 158 of 184, missed measured ordered moments by 0.3 μB on average, and gave an order to 10 of 11 that really have none. Its competing phases and elements may have used any of our builds. Put on one zero, their energies agreed within 0.13 meV per atom in nine of ten, but about one magnetic run in fifty ended in another state."}, "notes": ["The moments are spins alone, and a site's is that within a sphere whose radius is about 0.4 of its atom's shortest bond.", "A label such as Mn1 counts that element's sites, in the structure's order.", "In our tests on oxides, the gap in r²SCAN with a U missed measured ones by 0.5 eV on average, and was about as often too wide as too narrow."], "caution": "Some of these results are doubtful; see the notes after them.", "structure": {"cell": {"a": 5.09, "b": 11.07, "c": 6.188, "beta": 96.24}, "sites": [["Ca", "2e", 0.1324, 0.25, 0.2802], ["Ca", "2e", 0.4986, 0.25, 0.8056], ["Mn", "2a", 0, 0, 0], ["Mn", "2c", 0, 0, 0.5], ["Mn", "4f", 0.4999, 0.0139, 0.2572], ["O", "4f", 0.1729, 0.5983, 0.7259], ["O", "4f", 0.2015, 0.5909, 0.2204], ["O", "4f", 0.3089, 0.1101, 0.0375], ["O", "4f", 0.3164, 0.1014, 0.5367]], "relaxed_in": "r²SCAN+U (U = 1.7 eV on Mn)", "starting_structure": "a calculated one from the Materials Project"}, "values": {"magnetic_order": "antiferromagnetic", "kind_of_order_is_decided_in_this_method": true, "net_moment_μB_per_formula_unit": 0.0, "site_moments_μB": {"Mn1": [3.3, -3.3], "Mn2": [3.31, -3.31], "Mn3": [3.27, -3.27], "O1": [0.06, -0.06], "O2": [0.05, -0.05], "O4": [0.06, -0.06], "O3": [0.03, -0.03]}, "list_of_orders": [{"order": "the ground state's order (spins opposed in all of the Mn2–Mn3 pairs at 2.81 Å, all of the Mn1–Mn3 pairs at 2.85 Å, all of the Mn3–Mn3 pairs at 3.05 Å and all at 5.23 Å)", "energy_meV_per_magnetic_atom": -54}, {"order": "spins opposed in all of the Mn2–Mn3 pairs at 2.81 Å, all of the Mn1–Mn3 pairs at 2.85 Å, none of the Mn3–Mn3 pairs at 3.05 Å and all at 5.23 Å", "energy_meV_per_magnetic_atom": -53}, {"order": "spins opposed in all of the Mn2–Mn3 pairs at 2.81 Å, all of the Mn1–Mn3 pairs at 2.85 Å, none of the Mn3–Mn3 pairs at 3.05 Å and none at 5.23 Å", "energy_meV_per_magnetic_atom": -52}, {"order": "parallel spins", "energy_meV_per_magnetic_atom": 0}]}, "ground_state": {"method": "r²SCAN+U", "program": "dft", "energy_above_hull_meV_per_atom": 41}, "notes_on_the_results": {"notes": ["By their coarse meshes of k-points, the list's energies can be several meV off.", "The crystal's relaxation began in space group P-1 with 28 atoms in the primitive cell, and ended within 0.03 Å of the higher symmetry of space group P2_1/m.", "The crystal lies 41 meV per atom above another structure of this formula, a measured one (COD 9012372) in space group Pbcm.", "Spins are opposed in all of the Mn2–Mn3 pairs at 2.82 Å and in all of the Mn1–Mn3 pairs at 2.85 Å.", "This is the lowest state found from 72 collinear starts. The list's distances and energies, per Mn, are from rougher runs with fewer k-points, on one structure close to the final one. With the two compared states relaxed and with the full k-points, this state lies 54 meV per Mn below parallel spins. The list leaves out further states, from −34 up.", "The electrons with a U may settle in several states, and this is the lowest that a search found in this cell."]}}